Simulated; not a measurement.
{"formula": "ZrPt2Al4", "space_group": "Pnma", "property": "relaxed structure and formation energy", "method": {"name": "r²SCAN", "program": "dft", "known_error": "On alloys and other crystals with few anions or none in our tests, it missed measured formation enthalpies by 0.05 eV per atom and volumes by 1.5% on average. Its competing phases and elements may have used any of our builds. Put on one zero, their energies agreed within 0.13 meV per atom in nine of ten, but about one magnetic run in fifty ended in another state."}, "notes": ["A learned potential took the relaxation's first steps, and DFT finished it. No distortion of lower symmetry was looked for, except any that an order of spins or orbitals brings, so the crystal may be unstable against one.", "The values with spin–orbit coupling rest on a further run, with no atom moved. All the others leave it out.", "The hull is built from a list of measured and predicted phases of these elements, in the same method. Most of those were relaxed by a learned potential and then loosely by DFT, which in a few left the potential's cell as it was.", "In our tests the cohesive energies of 22 transition metals missed by 0.4 eV per atom on average, and a compound carries its elements' errors in proportion.", "The states at the Fermi level are averaged over about 0.1 eV.", "A label such as Pt1 counts that element's sites, in the structure's order.", "The formation energy is relative to ω-Zr (lower in r²SCAN than its usual form), fcc Pt and fcc Al.", "Our list of phases has no other structure of this formula, so none was compared."], "structure": {"cell": {"a": 16.778, "b": 4.171, "c": 6.614}, "sites": [["Zr", "4c", 0.1408, 0.25, 0.0099], ["Pt", "4c", 0.2157, 0.25, 0.5348], ["Pt", "4c", 0.4632, 0.25, 0.7451], ["Al", "4c", 0.0675, 0.25, 0.4794], ["Al", "4c", 0.3061, 0.25, 0.2357], ["Al", "4c", 0.3156, 0.25, 0.8237], ["Al", "4c", 0.4654, 0.25, 0.3609]], "relaxed_in": "r²SCAN", "before_relaxation": {"source": "a calculated one from the Alexandria database", "space_group": "Pnma", "cell": {"a": 16.931, "b": 4.207, "c": 6.592}, "sites": [["Zr", "4c", 0.1403, 0.25, 0.0051], ["Pt", "4c", 0.2162, 0.25, 0.5298], ["Pt", "4c", 0.4629, 0.25, 0.7449], ["Al", "4c", 0.0687, 0.25, 0.4821], ["Al", "4c", 0.3076, 0.25, 0.2308], ["Al", "4c", 0.3156, 0.25, 0.8178], ["Al", "4c", 0.465, 0.25, 0.3562]]}}, "values": {"formation_energy_eV_per_atom": -0.985, "energy_above_hull_meV_per_atom": 32, "cohesive_energy_eV_per_atom": 5.47, "band_gap_eV": 0.0, "states_at_fermi_level_per_eV_per_atom": 0.4, "unenhanced_sommerfeld_coefficient_mJ_per_K2_per_mol_of_atoms": 0.95, "density_g_per_cm3": 8.46, "volume_Å3_per_atom": 16.53, "magnetic_order": "none", "formation_energy_with_spin_orbit_eV_per_atom": -0.982, "band_gap_with_spin_orbit_eV": 0.0, "states_at_fermi_level_with_spin_orbit_per_eV_per_atom": 0.38, "dimensions_of_bonding": 3, "is_polar": false, "nearest_neighbours_Å": {"Pt–Al": 2.49, "Zr–Al": 2.9}, "neighbours": {"Zr": "10 Al at 2.90 to 3.34 Å and 6 Pt at 3.13 to 3.42 Å", "Pt1": "7 Al at 2.49 to 2.56 Å and 3 Zr (2 at 3.19 and 1 at 3.38 Å)", "Pt2": "7 Al at 2.51 to 2.65 Å and 2 Zr at 3.13 Å", "Al1": "4 Pt (1 at 2.51, 1 at 2.53 and 2 at 2.65 Å), 7 Al at 2.83 to 3.32 Å and 1 Zr at 3.34 Å", "Al2 and Al4": "3 Pt at 2.49 to 2.54 Å, 4 Al at 2.73 to 3.01 Å and 3 Zr at 2.90 to 3.15 Å", "Al3": "4 Pt (1 at 2.53, 1 at 2.54 and 2 at 2.56 Å), 5 Al (1 at 2.73, 2 at 2.98 and 2 at 3.04 Å) and 3 Zr (2 at 3.03 and 1 at 3.18 Å)"}, "lowest_mixture_of_other_formulas": [{"formula": "Zr6Pt7Al16", "space_group": "Fm-3m", "share_of_atoms": 0.657, "formation_energy_eV_per_atom": -1.0, "structure_is_from": "the Materials Project"}, {"formula": "Pt2Al3", "space_group": "P-3m1", "share_of_atoms": 0.279, "formation_energy_eV_per_atom": -1.083, "structure_is_from": "the Materials Project"}, {"formula": "Zr4Pt9Al24", "space_group": "P-1", "share_of_atoms": 0.065, "formation_energy_eV_per_atom": -0.917, "structure_is_by_analogy": true}], "energy_above_that_mixture_meV_per_atom": 32}, "notes_on_the_results": {"notes": ["No lower state came from starting with parallel or opposed spins."]}, "run_times": {"relaxation_and_ground_state": ["The learned potential PET-MAD, first guess at the structure, which DFT may not use (28 atoms): 19 s on 4 vCPUs (AMD EPYC).", "r²SCAN single point (28 atoms, 24 k-points, spin-polarised): 42 s on 4 vCPUs (Intel Xeon).", "r²SCAN single point, 12 runs: from 6 s (28 atoms, 84 k-points, light settings) to 99 s (56 atoms, 48 k-points, spin-polarised, light settings) on 16 vCPUs, summing to 5.8 min.", "r²SCAN relaxation, 2 runs (28 atoms): 20 s (192 k-points, 4 steps) and 75 s (100 k-points, 6 steps) on 16 vCPUs.", "r²SCAN single point with band energies (28 atoms, 100 k-points, bands at 126 k-points): 53 s on 16 vCPUs (Intel Xeon).", "r²SCAN single point with density of states (28 atoms, 64 k-points, 512-point k-mesh for the density of states): 15 s on 16 vCPUs (AMD EPYC).", "r²SCAN+SOC single point with density of states (28 atoms, 64 k-points, 512-point k-mesh for the density of states): 2.4 min on 16 vCPUs (Intel Xeon).", "Together these used 3.0 vCPU-hours."]}}